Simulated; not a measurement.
{"formula": "SnS", "space_group": "Pnma", "property": "sound speeds, the Debye temperature, and rough estimates of the thermal conductivity", "method": {"name": "Christoffel's equation for sound, starting from the crystal as relaxed in rVV10", "program": "VASP 6.6.1", "run_in": "rVV10", "by_quantity": ["Debye temperature, longitudinal speed of sound, transverse speed of sound: rVV10, from the elastic constants"], "in_general": "The elastic constants, from strained cells in the ground state's own method, give the speeds and the Debye temperature. Cahill's model gives the conductivity of a glass, and Slack's formula a rough one for the crystal, with no scattering calculated and the anharmonicity guessed from Poisson's ratio. In our test on 51 measured crystals, with r²SCAN's elastic constants, Slack's was typically off by a factor of 2.6, either way. The ground state's own program gives the stresses. Our own scripts fit the elastic constants to them, and apply the published formulas."}, "values": {"longitudinal_sound_speed_of_a_polycrystal_in_km/s": 3.44, "shear_sound_speed_of_a_polycrystal_in_km/s": 1.96, "Debye_mean_of_the_sound_speeds_in_km/s": 2.14, "highest_sound_speed_in_any_direction_in_km/s": 4.12, "lowest_sound_speed_in_any_direction_in_km/s": 1.42, "acoustic_impedance_of_a_polycrystal_in_MRayl": 16.6, "Debye_temperature_from_the_elastic_constants_in_K": 216, "least_lattice_thermal_conductivity_at_300_K_by_Cahill's_model_in_W/(m_K)": 0.45, "lattice_thermal_conductivity_at_300_K_by_Slack's_formula_in_W/(m_K)": 2.5}, "structure": {"cell": {"a": 11.468, "b": 4.06, "c": 4.448}, "sites": [["Sn", "4c", 0.1206, 0.25, 0.1338], ["S", "4c", 0.3514, 0.25, 0.03]], "relaxed_in": "rVV10", "starting_structure": "a measured one from the Crystallography Open Database"}, "notes_on_the_results": {"notes": ["Sound, from the elastic constants by VASP's rVV10: in a polycrystal 3.44 km/s lengthwise and 1.96 in shear, from a bulk modulus of 32.5 GPa, a shear modulus of 18.6 GPa and a density of 4.84 g/cm³. Its acoustic impedance is 16.6 MRayl.", "The three waves' speeds in km/s are 3.37, 1.98 and 1.91 along a; 3.95, 2.59 and 1.91 along b; 2.83, 2.59 and 1.98 along c. Over all directions they range from 1.42 to 4.12.", "Debye temperature: 216 K, from a mean speed of 2.14 km/s, which is over the single crystal's directions and weights the slowest waves most.", "Cahill's model gives 0.45 W/(m K) at 300 K for the conductivity that its lattice would have as a glass, which is roughly the least that it could have.", "Slack's formula gives 2.5 W/(m K) at 300 K, for 8 atoms in the primitive cell and a Grüneisen parameter of 1.55, which is only guessed from Poisson's ratio, 0.26. No scattering of phonons was calculated."]}, "run_times": {"this_calculation": ["The learned potential PET-OMat, finite-difference Hessian to precondition DFT's relaxation, 7 runs (8 atoms): 9 to 10 s each on 4 vCPUs (Intel Xeon), summing to 67 s.", "VASP, rVV10 relaxation in a fixed cell for the elastic constants, 7 runs (8 atoms, 100 k-points): from 69 s (1 step) to 4.4 min (5 steps) on 16 vCPUs, summing to 19 min.", "Together these used 5.1 vCPU-hours."]}}